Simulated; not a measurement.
{"fragment": "CH3C(NH)NH2", "formula": "C2H6N2", "face": "Co(0001)", "about": "Part of a network of reactions for the thermal atomic layer deposition of Co on itself. The slab was cut from the crystal at rev-vdW-DF2's lattice (a = 2.478, c = 4.003 Å), and is 6.0 Å thick, with its lowest 50% of atoms held. It's a magnet in rev-vdW-DF2, with up to 1.7 μB on an atom, and the learned potentials that proposed its structures take no spin. In rev-vdW-DF2's tests of this slab with Cl, CO and an adatom, a finer k-mesh than the energies' moved an energy of adsorption by up to 0.02 eV (1.2%), a wider cell (where the site was the same) by 0.01 eV (0.7%), and more held layers by 0.02 eV (0.9%), where the percentages are of those energies' mean size. r²SCAN+rVV10 makes the clean slab a stronger magnet than rev-vdW-DF2 does (1.80 μB an atom against 1.67), and can stand apart on it: counted from CH₄ and H₂, it puts a C atom 0.67 eV higher, against at most 0.13 on the pure metals without spin.", "method": "Plane-wave PAW DFT. rev-vdW-DF2 made the structures and vibrations, from starts that learned potentials proposed, and r²SCAN+rVV10, optB88-vdW and RPBE are single points on those structures. optB88-vdW is close kin to rev-vdW-DF2, so their agreement shows little, and RPBE has no dispersion, so it binds large fragments too weakly. A star marks what is adsorbed. Each fragment is alone in its cell on a clean face, where a film that grows is crowded and rough. Energies are electronic, with no zero-point energy unless they say so. The slab is Co64, with its lowest 32 atoms held, in a cell of 0.85 nm² by 25 Å, with a dipole correction. Its k-mesh is 2×2 shifted for structures and 3×3 shifted for energies, which are extrapolated from a Gaussian smearing of 0.2 eV. Each energy had a search for lower electronic states. rev-vdW-DF2's also tested for a magnet, and the other methods have spin only where it found one. Free molecules and solids were relaxed in rev-vdW-DF2 too, in cells and meshes of their own, and each method has one cutoff for them and the slab. Atoms count as bonded within 1.22 times the sum of their covalent radii plus 0.1 Å, and hollows of different stacking aren't told apart. Wavenumbers are with the slab held still, so by the reduced mass the stretch of a bond to one of its atoms is too low, by up to about half where that atom is much the lighter.", "search": "The learned potential PET-MAD relaxed 112 starts, which were made by docking it at random sites. It then tried 64 changes to the lowest. Another learned potential relaxed 144 more starts. DFT relaxed 3 of the proposed structures.", "known_errors": ["Against 9 binding energies of H, O and small molecules on Ru, Rh and Ir, derived from measurements, the mean absolute error was 0.33 eV (29% of the mean size) in rev-vdW-DF2, 0.49 (43%) in r²SCAN+rVV10, 0.33 (29%) in optB88-vdW and 0.29 (25%) in RPBE. In rev-vdW-DF2, all of them were too strong. RPBE's error is mostly that of NH₃ and two alkanes, which it binds too weakly or not at all. In rev-vdW-DF2, 7 differences between them of over 0.2 eV (0.61 on average) were 25% off, and 100% had the right sign. So rev-vdW-DF2 missed our pass mark (0.2 eV and 25%, with differences under 50% off and 85% right in sign). Trends between faces are barely tested. No measured case had a halogen, a precursor or a large ligand, or was on Mo or a compound.", "A random 75 early fragments were searched again, about three times as hard and from another seed. In rev-vdW-DF2 that found a state over 0.1 eV lower (3% of a mean formation energy) in 6 of them, by at most 0.8 eV. The larger ones among them had had about 50 to 65 starts on PET-MAD, where later ones have 112."], "first_starts_that_became_something_else_on_PET-MAD": {"CH2C(NH)NH2* + H*": 1}, "adsorption_energy_eV": {"reaction": "CH3C(NH)NH2(g) → CH3C(NH)NH2*", "rev-vdW-DF2": -1.53, "r²SCAN+rVV10": -1.64, "optB88-vdW": -1.47, "RPBE": -0.16, "range": "1.48 eV, 123% of their mean size (0.17 eV without RPBE)", "signs": "agree"}, "formation_energy_eV": {"reaction": "2 CH4(g) + 2 NH3(g) → CH3C(NH)NH2* + 4 H2(g)", "rev-vdW-DF2": 1.27, "r²SCAN+rVV10": 1.54, "optB88-vdW": 1.29, "RPBE": 3.03, "range": "1.76 eV, 99% of their mean size (0.27 eV without RPBE)", "signs": "agree"}, "desorption": {"about": "Whole, by detailed balance with an ideal gas, assuming that every collision sticks with no barrier, on 15 sites a nm². It may react sooner. The adsorbate's atoms vibrate harmonically on a rigid slab, with imaginary modes and those under 50 cm⁻¹ raised to that, which understates the entropy of what is loosely bound.", "°C": [200, 300, 400], "rev-vdW-DF2_zero_point_change_on_adsorbing_eV": 0.04, "free_energy_of_adsorption_at_10_Pa_eV": {"rev-vdW-DF2": [-0.09, 0.21, 0.5], "r²SCAN+rVV10": [-0.2, 0.1, 0.39], "optB88-vdW": [-0.03, 0.27, 0.56]}, "log10_rate_constant_per_s": {"rev-vdW-DF2": [3.1, 5.8, 7.7], "r²SCAN+rVV10": [1.9, 4.8, 6.9], "optB88-vdW": [3.7, 6.3, 8.1], "range": [1.8, 1.5, 1.2]}, "unbound_at_this_structure_or_too_weakly_bound_for_a_rate_in": ["RPBE"]}, "in_rev-vdW-DF2": {"bonded": "C to 1 Co; N to 2 Co; N to 1 Co", "bonds_to_the_slab_Å": {"C5–Co(s)": [2.01], "N6–Co(s)": [1.97, 2.03], "N8–Co(s)": [2.04]}, "own_bonds_Å": {"C1–C5": 1.51, "C5–N6": 1.39, "C5–N8": 1.46}, "bader_charge_e": -0.34, "bader_charges_e": {"C1": 0.02, "C5": 0.59, "N6": -1.1, "N8": -1.01}, "work_function_eV": {"clean": 5.21, "with_it": 3.76}, "d_band_centre_of_the_bonded_atoms_when_clean_eV": -1.39, "moment_of_the_cell_μB": {"clean": 106.89, "with_it": 105.7}, "largest_move_of_a_slab_atom_Å": 0.18, "wavenumbers_cm-1": "107 125 155 223 228 306 317 450 475 518 578 709 791 922 960 1004 1071 1129 1277 1306 1353 1419 1432 1544 2895 2990 3023 3288 3292 3405", "poses_and_their_eV_above_it_on_the_structures_mesh": [["C to 1 Co; N to 2 Co; N to 1 Co", 0.0], ["C to 1 Co; N to 2 Co; N to 1 Co", 0.14], ["N to 1 Co", 0.15]], "structure_Å": "C1 0.00 0.00 3.18; H2 0.44 -1.00 3.04; H3 0.82 0.73 3.20; H4 -0.53 0.04 4.15; C5 -0.95 0.31 2.05; N6 -1.87 -0.64 1.63; H7 -1.79 -1.53 2.14; N8 -1.54 1.64 2.06; H9 -2.44 1.66 2.55; H10 -0.91 2.34 2.46; Co(s) -0.50 -0.26 0.18; Co(s) -3.06 -0.30 0.09; Co(s) -1.77 1.95 0.05"}, "run_times": ["a search for a fragment's poses with the learned potential PET-MAD (74 atoms): 610 s on 16 vCPUs (Intel Xeon).", "relaxations with a learned potential, and not DFT (74 atoms): 14 s on one shared H100.", "rev-vdW-DF2 relaxation of a slab, 4 runs (64 to 74 atoms): 82 to 1,180 s each on 16 vCPUs (AMD EPYC, Intel Xeon).", "rev-vdW-DF2 single point on a slab, with a search for lower electronic states, 3 runs (64 to 74 atoms): 125 to 542 s each on 16 vCPUs (AMD EPYC, Intel Xeon).", "r²SCAN+rVV10 single point on a slab, with a search for lower electronic states, 2 runs (64 to 74 atoms): 301 to 589 s each on 16 vCPUs (AMD EPYC, Intel Xeon).", "optB88-vdW single point on a slab, with a search for lower electronic states, 2 runs (64 to 74 atoms): 136 to 214 s each on 16 vCPUs (AMD EPYC).", "RPBE single point on a slab, with a search for lower electronic states, 2 runs (64 to 74 atoms): 103 to 170 s each on 16 vCPUs (AMD EPYC).", "rev-vdW-DF2 force constants of an adsorbate by finite differences in the DFT code, 2 runs (74 atoms): 470 to 769 s each on 16 vCPUs (AMD EPYC)."]}